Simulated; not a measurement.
{"material": "amorphous Al₄₅Y₂₄Si₁₉Hf₁₂ oxynitride with 19% N", "nominal_atomic_percent": {"Al": 17.92, "Hf": 4.78, "N": 11.43, "O": 48.75, "Si": 7.57, "Y": 9.56}, "how_its_cells_were_made": "The learned potential PET-MAD-S 1.6 cooled 6 melts of about 100 atoms (starting temperature 3700 to 4200 K) at 81 to 92 K/ps, with its pressure corrected to DFT's, to 45% of their starting temperature, and then to 300 K in a few ps. VASP, in r²SCAN+rVV10 without spin, then relaxed each glass's atoms and volume at 0 K. Springs kept the hot anions from pairing. So fast a quench leaves more disorder than a real glass has, and the composition may really crystallise or unmix.", "cell": "Number 4 of 6. One cell's values scatter about the glass's.", "atoms_in_the_cell": {"Al": 18, "Hf": 4, "N": 11, "O": 48, "Si": 8, "Y": 9}, "structure": {"method": "A learned potential's quench, last relaxed in r²SCAN+rVV10 by our DFT code.", "cubic_cell_side_angstrom": 10.615, "positions_angstrom": {"Al": [[0.25, 3.67, 8.95], [5.36, 8.44, 6.93], [9.26, 5.96, 0.26], [1.62, 5.16, 6.72], [6.84, 6.48, 1.46], [3.19, 9.7, 5.83], [7.04, 0.26, 5.58], [5.41, 10.21, 2.68], [8.59, 3.45, 10.44], [10.28, 10.27, 2.79], [9.83, 0.62, 8.78], [4.7, 1.12, 0.52], [8.27, 8.59, 7.4], [4.95, 1.17, 7.65], [5.21, 7.73, 3.95], [6.88, 10.5, 8.96], [3.59, 1.63, 3.82], [5.99, 3.21, 5.19]], "Hf": [[1.22, 3.86, 1.13], [4.88, 5.58, 7.31], [2.66, 6.58, 4.44], [5.84, 4.39, 10.08]], "N": [[1.55, 3.61, 7.59], [4.19, 4.27, 8.71], [9.6, 6.14, 3.7], [8.38, 0.07, 9.98], [7.73, 5.03, 0.67], [3.55, 8.23, 4.94], [10.3, 4.48, 10.56], [1.3, 1.81, 1.63], [0.04, 0.87, 4.12], [10.59, 3.6, 2.97], [6.69, 8.73, 8.32]], "O": [[9.2, 4.01, 5.19], [8.79, 6.99, 6.82], [6.47, 4.63, 6.3], [4.68, 2.91, 4.07], [7.43, 1.94, 5.12], [2.11, 2.6, 4.11], [0.75, 6.52, 7.42], [0.76, 9.9, 1.44], [5.34, 0.68, 9.41], [1.91, 8.07, 10.22], [6.12, 6.18, 8.93], [3.17, 0.61, 5.1], [1.75, 9.9, 6.84], [9.62, 4.64, 7.88], [1.47, 7.12, 2.84], [6.01, 7.42, 5.65], [5.21, 2.43, 6.54], [8.69, 0.05, 2.19], [3.09, 0.26, 0.12], [9.63, 2.39, 9.17], [10.12, 1.17, 7.03], [1.07, 5.14, 5.04], [7.19, 7.73, 0.25], [4.71, 8.27, 10.16], [1.93, 3.09, 9.96], [4.74, 8.63, 2.43], [4.15, 7.47, 7.72], [10.22, 8.75, 3.67], [6.91, 0.72, 7.38], [8.18, 9.55, 5.9], [6.3, 0.29, 1.23], [3.22, 1.65, 8.08], [9.91, 7.3, 1.3], [6.74, 7.03, 3.13], [6.79, 4.15, 3.7], [2.72, 5.0, 1.57], [8.16, 2.23, 1.07], [7.28, 3.37, 9.16], [5.0, 2.91, 0.62], [4.19, 0.86, 2.37], [4.53, 10.04, 7.04], [5.23, 5.85, 0.92], [6.02, 10.24, 4.31], [9.72, 9.39, 8.08], [3.25, 5.49, 6.14], [4.26, 6.17, 3.47], [9.5, 6.87, 9.33], [0.73, 0.25, 9.75]], "Si": [[2.89, 3.19, 8.62], [0.81, 2.11, 3.26], [10.32, 4.74, 4.23], [7.92, 0.6, 0.88], [9.83, 6.24, 7.85], [10.45, 7.31, 2.88], [6.15, 7.71, 9.63], [1.53, 0.5, 0.59]], "Y": [[8.38, 2.74, 3.29], [4.71, 4.27, 2.44], [8.26, 2.92, 7.17], [7.64, 6.0, 4.86], [3.39, 7.26, 1.15], [3.11, 9.28, 8.95], [1.62, 1.69, 6.3], [10.36, 9.83, 5.82], [10.45, 8.72, 10.23]]}}, "density": {"method": "The volume that VASP's r²SCAN+rVV10 gave after the learned potential's quench.", "known_error": "It was 4% from the measured density (root mean square) in 45 oxide glasses and dense films.", "g_per_cm3": 4.37}, "thermal_conductivity": {"method": "Calculated by the harmonic theory of Allen and Feldman, in r²SCAN+rVV10 without spin, by our plane-wave PAW DFT code. That relaxed the cell's atoms again at its volume, to 0.003 eV/Å, and found its force constants by perturbation theory, at 500 eV and Γ. They were interpolated to 4×4×4 wavevectors, with the long-ranged forces of the Born charges. A mode's diffusivity sums its couplings to the others by the heat flux, and we gave that sum's delta function a Gaussian's standard deviation of 1.4 meV, which is four spacings of the lower half of the modes. The modes have Bose–Einstein statistics, and the structure is frozen at every temperature. Anharmonicity, the long free paths of sound waves, any electrons' heat and a film's interfaces are left out.", "known_error": "It usually reads low, and it failed its check on films. For about 55 bulk oxide glasses at room temperature, it gave a median 0.8 of the measured value, and 0.65 to 1.1 for eight in ten. About a quarter of those were measured as diffusivities, which we multiplied by our own heat capacities. For 19 oxide and nitride films the median was 0.8 too, but that range was 0.5 to 1.6, and it predicted the changes between one laboratory's films no better than assuming none. In–Zn and In–Ga–Zn oxides read 0.45 to 0.75, and no oxide of Hf or Zr could be checked. Other temperatures are nearly unchecked, and the cold values can be much lower still, as Si₃N₄'s was at 100 K.", "cautions": ["Some of these results are doubtful; see the notes after them."], "at_300_k_w_per_m_k": 0.918, "along_x_y_and_z_at_300_k_w_per_m_k": [0.91, 0.857, 0.988], "by_temperature_w_per_m_k": {"100 K": 0.407, "150 K": 0.597, "200 K": 0.738, "250 K": 0.842, "300 K": 0.918, "400 K": 1.02, "500 K": 1.07, "600 K": 1.11}, "notes_on_the_results": {"cautions": ["In this cell, some interpolated modes away from Γ are imaginary, and are left out."]}}, "dielectric_response": {"method": "Perturbation theory in r²SCAN+rVV10 by our DFT code, on a shifted 2×2×2 mesh, with the ions' part from the harmonic modes at Γ. One soft mode can dominate that part in a cell.", "known_error": "These weren't themselves checked against measurements. In 356 oxide cells both constants were a median 2% above those of a method in VASP, whose static constant erred by about 25% against measured oxides. That one was 1.6 to 1.8 times too high for five of nine films with much La or Zr, and only 0.4 to 0.6 of the four highest measured constants, those of Nb₂O₅, SrTa₂O₆, LaLuO₃ and a bismuth borate.", "electronic_dielectric_constant": 3.45, "static_dielectric_constant": 13.0, "mean_born_charges_e": {"Al": 2.76, "Hf": 4.22, "N": -2.4, "O": -2.07, "Si": 3.2, "Y": 3.74}}, "run_times": ["r²SCAN+rVV10 relaxation, perturbation theory with a field and Allen–Feldman sums in our DFT code (98 atoms): 437 s on 16 vCPUs (AMD EPYC)."]}